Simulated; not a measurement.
{"title": "First ligand exchange, on GaN(10-10), with one NH₂ on each top Ga and one H on each top N: GaCl₃ monomer binds at N–H and loses Cl as HCl", "sort": "first ligand exchange", "process": "Steps of this sort occur in a precursor's half-cycle of atomic layer deposition. These molecules and this surface are one of many combinations that were calculated for comparison, and need not be a working process.", "equation": "N–H* + GaCl₃ → N–GaCl₂* + HCl", "notation": "A star marks what is bound to the surface. GaCl₃ arrives as a monomer. Such compounds can form dimers or chains, and the energies leave out what it takes to part those.", "surface": "GaN(10-10), with one NH₂ on each top Ga and one H on each top N", "molecules": ["GaCl₃, gallium trichloride", "HCl, hydrogen chloride"], "series": [{"series": "on several surfaces: GaCl₃ monomer binds at X–H and loses Cl as HCl", "what_changes": "the surface", "here": "GaN(10-10), with one NH₂ on each top Ga and one H on each top N"}, {"series": "on GaN(10-10), with one NH₂ on each top Ga and one H on each top N: GaL₃ binds at N–H and loses L as HL", "what_changes": "the ligand L", "here": "Cl (monomer)"}], "method": {"slab": "The slab was cut from the bulk crystal, with 4 bilayers and the same ending on its back. That and the lowest 2 bilayers are held. The best arrangements from annealing with the learned potential PET-MAD-S were at most 0.01 eV lower in DFT. The cell has r²SCAN+rVV10's own lattice constants. For this record DFT relaxed all but the 72 held atoms of the slab's 144 (Ga₄₈N₆₀H₃₆), in a periodic cell of 10.85 by 10.35 Å at 118° (0.99 nm²) that is 30 Å high. Any DFT that went into making the slab beforehand, as for its lattice constants, was done in our DFT code, another plane-wave PAW code.", "dft": "Plane-wave PAW DFT in VASP 6.6.1, with a cutoff of 500 eV, the Γ point alone, Gaussian smearing of 0.01 eV and a dipole correction. Each gas is one molecule in a box, at the same cutoff. The PAW datasets are VASP's Cl_h, Ga_d, H_GW and N_GW_new, whose projectors are applied in real space on slabs. Structures were converged on r²SCAN+rVV10's own forces, to 0.03 eV/Å unless a doubt says otherwise, by our optimiser, in which a learned potential only chooses the next point. Each energy is then a single point from a fresh start, with its total moment held at a whole number. Where a closed shell on a slab had orbitals that polarise easily, or a narrow gap, a start with opposed moments was tried too, and a triplet if that won, if the gap was narrow or, in r²SCAN+rVV10, if one atom had filled and empty levels close together. A molecule with a small gap was tried at other total moments. Other methods began from r²SCAN+rVV10's moments, and on a slab kept an open shell's total. The lowest state is given, and that search can miss a lower one. The values in HSE06-D3(BJ), rev-vdW-DF2 and RPBE are such single points on r²SCAN+rVV10's structures, and not those methods' own minima or saddles. RPBE has no dispersion term, so can put a state that dispersion binds, as it does a large adsorbed molecule, far too high. Short launches in RPBE start each run, seed its spins, and print the charges of r²SCAN+rVV10's orbitals, which they then hold still. Their energies and forces, of which VASP can warn, aren't used.", "search": "Paths were searched with the potential PET-MAD (PET-MAD-S 1.6, learned from r²SCAN without spin), with D3(BJ) added. From 30 choices of reacting atoms it relaxed 198 poses with the bonds half made, tried to climb from 42 of them to saddles, and drove the bonds from 20 other starts, and found 20 paths, repeats included. The choices were of these sorts: at an NH₂ bonded to one Ga, with that group's own hydrogen; at an NH₂ bonded to one Ga, with the proton brought to an NH₂ bonded to one Ga; at an NH bonded to three Ga, with that group's own hydrogen; at an NH bonded to three Ga, with the proton brought to an NH₂ bonded to one Ga; at an NH₂ bonded to one Ga, with the proton of a neighbour, an NH bonded to three Ga; at an NH₂ bonded to one Ga, with the proton of a neighbour, an NH₂ bonded to one Ga; at an NH bonded to three Ga, with the proton of a neighbour, an NH₂ bonded to one Ga; at an NH bonded to three Ga, with that group's own hydrogen, from a start that also touches an NH₂ bonded to one Ga; and 3 more. A second learned potential made 171 further searches for saddles and relaxed 200 poses of the adsorbed gas. The path that is given began as the second potential's proposal. 5 of the lowest paths were then tried in DFT. The record gives one that runs downhill from the gas if there is one, and otherwise the lowest, preferring those without side reactions. Each saddle has a negative curvature in DFT, and was followed down on both sides. A lower path, or another reaction altogether, may exist. Any barrier between the gas and the path's start wasn't searched for in DFT.", "zero_point_terms": "They are harmonic, from the vibrations of 12 atoms at and around the reacting bonds, with all the others held. Each is for r²SCAN+rVV10's own states, and needn't suit a method whose value is between others. DFT's are from central differences of 0.03 Å, which soften the turning of an X–H, so that a free H₂'s or HF's reads up to about 200i cm⁻¹. "}, "known_errors": ["This sort of step missed our check against measurements. Against 4 measured apparent activation energies, of silanes with silica's OH and of water with Al–CH₃, with zero-point terms added, r²SCAN+rVV10 was off by 0.27 eV on average (31% of their mean size), and too low in 2. On the same structures the error was 0.26 eV (30%) in HSE06-D3(BJ), 0.28 eV (33%) in rev-vdW-DF2, 0.48 eV (56%) in RPBE. Of 5 differences over 0.3 eV between those cases, r²SCAN+rVV10 had the right sign in 3, and was off by 0.45 eV (55%) on average. One reference was measured in supercritical CO₂, and one is our slope through two measured rates. No barrier of a metal precursor, or on a nitride, was checked. As a rough test of energies, one molecule's ligand exchanges in r²SCAN+rVV10 released this share of a whole cycle's measured heat, which includes the film's condensation: 72% for Al₂O₃. These checks, and any counts of repeated searches, are from calculations in our DFT code, another code. On our DFT code's structures for 81 cases, VASP's barriers and energies differed from that code's by a mean 0.016 eV in r²SCAN+rVV10 (1.4% of their mean size), by 0.009 eV or less in HSE06-D3(BJ) and RPBE (under 1%), and by 0.031 eV in rev-vdW-DF2 (3%). In the 38 quickest of 64 cases that were repeated whole, r²SCAN+rVV10's values differed by a median 0.013 eV (1%). But three of those searches ended with another path or site, and had values up to fourfold, or 1.5 eV, apart.", "In 97 random steps of this kind, searched with one potential, a second search with twice the tries found a path more than 0.1 eV lower, or one with no barrier, in 16, where barriers averaged 0.9 eV. Three slower ones hadn't ended, and neither search can find a mechanism that wasn't among its routes.", "In our DFT code, a finer k-mesh moved barriers and reaction energies by under 0.01 eV on average (under 1%), and by 0.17 eV at most.", "Energies are electronic ones, extrapolated to no smearing, with no zero-point, thermal or entropy terms and no spin–orbit coupling. They hold for this slab and coverage, and the slab's size wasn't varied for this case."], "reacting_bonds": {"site_and_mechanism": "at an NH₂ bonded to one Ga, with the proton brought to an NH₂ bonded to one Ga (as the search began, since a pair that it drew together doesn't meet on the path)", "bonds_to_form": ["Ga145–N109"], "bonds_to_break": ["N109–H110", "Ga145–Cl147"], "pairs_that_the_search_drew_together": ["H110–Cl147", "H110–N100"]}, "outcome": "Two saddles were found on the path. The path's largest rise is from the path's end to the products apart.", "values": [{"quantity": "barrier", "definition": "The energy of saddle 2 less that of the adsorbed complex. It's the path's largest rise from a minimum to a later saddle. The path itself starts 0.18 eV above the latter, and no barrier between those two was calculated.", "eV": {"r²SCAN+rVV10": 0.75, "HSE06-D3(BJ)": 0.77, "rev-vdW-DF2": 0.65, "RPBE": 0.56}, "agreement": "The slab's 3 methods with dispersion span 0.12 eV, or 16% of r²SCAN+rVV10's value.", "zero_point_term_to_add_eV": {"r²SCAN+rVV10": 0.0}}, {"quantity": "saddle's energy from the gas", "definition": "The energy of saddle 2 less that of the reactants apart. It's negative where the saddle lies below the gas's level.", "eV": {"r²SCAN+rVV10": -1.7, "HSE06-D3(BJ)": -1.78, "rev-vdW-DF2": -1.44, "RPBE": -0.12}, "agreement": "The slab's 3 methods with dispersion agree on the sign, and span 0.34 eV, or 20% of r²SCAN+rVV10's value. RPBE, without dispersion, has the same sign as r²SCAN+rVV10.", "zero_point_term_to_add_eV": {"r²SCAN+rVV10": 0.02}}, {"quantity": "reverse barrier", "definition": "The energy of saddle 2 less that of the path's end. It's the largest such rise on the way back from the path's end.", "eV": {"r²SCAN+rVV10": 0.96, "HSE06-D3(BJ)": 1.04, "rev-vdW-DF2": 0.92, "RPBE": 0.93}, "agreement": "The slab's 3 methods with dispersion span 0.12 eV, or 12% of r²SCAN+rVV10's value.", "zero_point_term_to_add_eV": {"r²SCAN+rVV10": -0.06}}, {"quantity": "largest rise", "definition": "Each method's own largest rise from one state to a later one, between the reactants and the products, among the states that it calculated. In r²SCAN+rVV10 it's from the path's end to the products apart.", "eV": {"HSE06-D3(BJ)": 1.68, "rev-vdW-DF2": 1.53, "RPBE": 0.91}, "zero_point_term_to_add_eV": {"r²SCAN+rVV10": -0.2}}, {"quantity": "adsorption energy", "definition": "The energy of the adsorbed complex less that of the reactants apart. It's negative where the gas binds, before it reacts. Only places near the reacting sites were searched.", "eV": {"r²SCAN+rVV10": -2.44, "HSE06-D3(BJ)": -2.54, "rev-vdW-DF2": -2.09, "RPBE": -0.69}, "agreement": "The slab's 3 methods with dispersion agree on the sign, and span 0.45 eV, or 18% of r²SCAN+rVV10's value. RPBE, without dispersion, has the same sign as r²SCAN+rVV10.", "zero_point_term_to_add_eV": {"r²SCAN+rVV10": 0.02}}, {"quantity": "reaction energy", "definition": "The energy of the products apart less that of the reactants apart. It's negative where the step releases energy. The surface after was relaxed from this path's end, and may not be in its lowest form.", "eV": {"r²SCAN+rVV10": -1.02, "HSE06-D3(BJ)": -1.13, "rev-vdW-DF2": -0.83, "RPBE": -0.14}, "agreement": "The slab's 3 methods with dispersion agree on the sign, and span 0.30 eV, or 29% of r²SCAN+rVV10's value. RPBE, without dispersion, has the same sign as r²SCAN+rVV10.", "zero_point_term_to_add_eV": {"r²SCAN+rVV10": -0.12}}, {"quantity": "reaction energy to the lowest product found", "definition": "The same equation's energy, to the lowest product of a separate search over sites and conformers, which a learned potential proposed and DFT relaxed. No path to that product was calculated. This case's series take this value. Its route or site, before it relaxed: at an NH₂ bonded to one Ga, with the proton of a neighbour, an NH bonded to three Ga. In it N96 is bonded to Ga145, Ga77, Ga74 and Ga90; N109 is bonded to H111, H110, Ga145 and Ga89; Ga145 is bonded to N96, N109, Cl147 and Cl148. It's the lower of the two in r²SCAN+rVV10, but in RPBE the product of the plain reaction energy lies lower.", "eV": {"r²SCAN+rVV10": -1.37, "HSE06-D3(BJ)": -1.51, "rev-vdW-DF2": -1.15, "RPBE": -0.1}, "agreement": "The slab's 3 methods with dispersion agree on the sign, and span 0.36 eV, or 26% of r²SCAN+rVV10's value. RPBE, without dispersion, has the same sign as r²SCAN+rVV10."}, {"quantity": "reaction energy before anything leaves", "definition": "The energy of the path's end less that of the reactants apart. At the path's end the acid is a salt, with its proton on N100, 3.6 Å from the halide.", "eV": {"r²SCAN+rVV10": -2.66, "HSE06-D3(BJ)": -2.81, "rev-vdW-DF2": -2.36, "RPBE": -1.06}, "agreement": "The slab's 3 methods with dispersion agree on the sign, and span 0.45 eV, or 17% of r²SCAN+rVV10's value. RPBE, without dispersion, has the same sign as r²SCAN+rVV10.", "zero_point_term_to_add_eV": {"r²SCAN+rVV10": 0.08}}, {"quantity": "desorption energy of what leaves", "definition": "The energy of the products apart less that of the path's end. It includes the surface's relaxation afterwards, and no barrier to it was searched for. At the path's end the acid is a salt, with its proton on N100, 3.6 Å from the halide.", "eV": {"HSE06-D3(BJ)": 1.68, "rev-vdW-DF2": 1.53, "RPBE": 0.91}, "zero_point_term_to_add_eV": {"r²SCAN+rVV10": -0.2}}], "rate_constants": {"about": "log₁₀ of rates in s⁻¹ over one saddle at one site, by harmonic transition-state theory. Each takes its method's energies, and r²SCAN+rVV10's quantum vibrations of the atoms that the zero-point terms cover, with those under 50 cm⁻¹ raised to that. The spread is that of the methods with dispersion. It isn't the whole error, since tunnelling, other paths, anharmonic motion and the other atoms' entropy are left out. None is given where a barrier is too low for the theory, or from a molecule that the method binds by under 3kT. They haven't been checked against measurements, and aren't rates of growth or etching.", "tables": [{"of": "From the adsorbed complex over saddle 2. The molecule can desorb instead, so this doesn't rank gases by how readily they react. The products lie above this saddle, so the whole step can be far slower.", "rates": [{"celsius": 100, "log10_per_second": {"r²SCAN+rVV10": 2.5, "HSE06-D3(BJ)": 2.2, "rev-vdW-DF2": 3.8, "RPBE": 5.0}, "spread_in_decades": 1.6}, {"celsius": 200, "log10_per_second": {"r²SCAN+rVV10": 4.5, "HSE06-D3(BJ)": 4.3, "rev-vdW-DF2": 5.6, "RPBE": 6.5}, "spread_in_decades": 1.3}, {"celsius": 300, "log10_per_second": {"r²SCAN+rVV10": 5.9, "HSE06-D3(BJ)": 5.7, "rev-vdW-DF2": 6.7, "RPBE": 7.5}, "spread_in_decades": 1.0}, {"celsius": 400, "log10_per_second": {"r²SCAN+rVV10": 6.8, "HSE06-D3(BJ)": 6.6, "rev-vdW-DF2": 7.5, "RPBE": 8.1}, "spread_in_decades": 0.9}]}, {"of": "Backwards from the path's end over saddle 2. The molecule can desorb instead, so this doesn't rank gases by how readily they react.", "rates": [{"celsius": 100, "log10_per_second": {"r²SCAN+rVV10": 0.4, "HSE06-D3(BJ)": -0.6, "rev-vdW-DF2": 1.0, "RPBE": 0.8}, "spread_in_decades": 1.6}, {"celsius": 200, "log10_per_second": {"r²SCAN+rVV10": 3.0, "HSE06-D3(BJ)": 2.2, "rev-vdW-DF2": 3.5, "RPBE": 3.4}, "spread_in_decades": 1.3}, {"celsius": 300, "log10_per_second": {"r²SCAN+rVV10": 4.7, "HSE06-D3(BJ)": 4.1, "rev-vdW-DF2": 5.1, "RPBE": 5.0}, "spread_in_decades": 1.0}, {"celsius": 400, "log10_per_second": {"r²SCAN+rVV10": 5.9, "HSE06-D3(BJ)": 5.4, "rev-vdW-DF2": 6.3, "RPBE": 6.2}, "spread_in_decades": 0.9}]}]}, "notes": ["Where two minima follow each other on the path, the saddle between them wasn't located. They can differ in conformation or in bonding.", "HSE06-D3(BJ)'s exact exchange is on VASP's coarser grid (PRECFOCK = Fast). "], "states": {"about": "All of these are r²SCAN+rVV10's, unless a key names another method. An atom's number is its place in the cell, and a bonded neighbour is any atom within about 1.3 times the sum of the covalent radii, which at a saddle can be a mere contact. Energies count from the surface before the step, with any arriving gas far away. An imaginary wavenumber is from DFT's curvature along a direction that the optimiser's model gave, so its size is roughly a lower limit. Stiff vibrations are the harmonic ones above 1300 cm⁻¹, of the atoms around the reacting bonds alone. A slab's gap and edges are those of the whole thin slab at its k-points, surface states and underside included, so they aren't the material's own. Where a molecule has no bound empty level, its LUMO is a state of its box. The dipole is the whole cell's, and is positive where its positive end is on top. Bader's charges are from VASP's smooth valence density, in basins that critic2 found, and in tests lay up to 0.23 e from those of our DFT code (about 6% of Si's, and 10% of H's). ", "in_order": [{"state": "the surface before the step", "is": "a minimum", "lengths_Å": {"N109–H110": 1.02, "H110–N100": 3.03}, "stiff_vibrations_per_cm": [1562, 1585, 3395, 3404, 3513, 3514], "bonded_neighbours_Å": {"N100": "H101 1.02, H102 1.02, Ga86 1.89", "N109": "H110 1.02, H111 1.02, Ga89 1.89", "H110": "N109 1.02"}, "bader_charges_e": {"N100": -1.42, "N109": -1.42, "H110": 0.41}, "gap_eV": {"r²SCAN+rVV10": 2.56, "HSE06-D3(BJ)": 3.57}, "band_edges_from_the_vacuum_eV": {"r²SCAN+rVV10": {"highest_filled": -5.08, "lowest_empty": -2.52}, "HSE06-D3(BJ)": {"highest_filled": -5.72, "lowest_empty": -2.15}}, "dipole_e_Å": 0.31}, {"state": "the arriving gas", "is": "a molecule of GaCl₃", "lengths_Å": {"Ga145–Cl147": 2.1}, "bonded_neighbours_Å": {"Ga145": "Cl148 2.10, Cl146 2.10, Cl147 2.10", "Cl147": "Ga145 2.10"}, "bader_charges_e": {"Ga145": 1.57, "Cl147": -0.52}, "homo_lumo_gap_eV": {"r²SCAN+rVV10": 5.63, "HSE06-D3(BJ)": 6.59}}, {"state": "the adsorbed complex", "is": "a minimum off the path, the lowest that was found with the gas whole, which may lie at another site", "energy_eV": -2.44, "lengths_Å": {"Ga145–Cl147": 2.48, "Ga145–N97": 1.98, "Ga145–N112": 1.99}, "stiff_vibrations_per_cm": [1575, 1594, 3435, 3444, 3504, 3510], "bonded_neighbours_Å": {"N97": "H99 1.02, H98 1.02, Ga85 1.98, Ga145 1.98", "N112": "H113 1.02, H114 1.02, Ga90 1.98, Ga145 1.99", "Ga145": "N97 1.98, N112 1.99, Cl148 2.15, Cl146 2.35, Cl147 2.48", "Cl147": "Ga145 2.48"}, "bader_charges_e": {"N97": -1.38, "N112": -1.38, "Ga145": 1.68, "Cl147": -0.72, "sum over the atoms from the gas": -0.32}, "gap_eV": {"r²SCAN+rVV10": 2.43, "HSE06-D3(BJ)": 3.47}, "dipole_e_Å": -0.7, "other_bonds_since_the_reactants": "N97–Ga145 and N112–Ga145 formed"}, {"state": "the path's start", "is": "a minimum", "energy_eV": -2.26, "lengths_Å": {"Ga145–N109": 1.96, "N109–H110": 1.03, "Ga145–Cl147": 2.21, "H110–Cl147": 3.53, "H110–N100": 2.22}}, {"state": "saddle 1", "is": "a saddle", "energy_eV": -1.88, "lengths_Å": {"Ga145–N109": 1.92, "N109–H110": 1.36, "Ga145–Cl147": 2.25, "H110–Cl147": 3.06, "H110–N100": 1.26}, "angles_deg": {"H110–N109–Ga145": 99, "Cl147–Ga145–N109": 106}, "imaginary_wavenumber_per_cm": 885, "stiff_vibrations_per_cm": [1506, 1596, 1656, 3412, 3413, 3509], "bonded_neighbours_Å": {"N100": "H101 1.02, H102 1.02, H110 1.26, Ga86 1.95", "N109": "H111 1.02, Ga145 1.92, Ga89 1.93", "H110": "N100 1.26", "Ga145": "N109 1.92, Cl148 2.15, Cl146 2.19, Cl147 2.25", "Cl147": "Ga145 2.25"}, "bader_charges_e": {"N100": -1.37, "N109": -1.44, "H110": 0.5, "Ga145": 1.62, "Cl147": -0.65}, "gap_eV": {"r²SCAN+rVV10": 2.56, "HSE06-D3(BJ)": 3.58}, "dipole_e_Å": -0.54}, {"state": "intermediate 1", "is": "a minimum", "energy_eV": -1.95, "lengths_Å": {"Ga145–N109": 1.89, "N109–H110": 1.77, "Ga145–Cl147": 2.27, "H110–Cl147": 3.06, "H110–N100": 1.07}}, {"state": "intermediate 2", "is": "a minimum", "energy_eV": -1.96, "lengths_Å": {"Ga145–N109": 1.88, "N109–H110": 1.66, "Ga145–Cl147": 2.26, "H110–Cl147": 3.11, "H110–N100": 1.1}}, {"state": "saddle 2", "is": "a saddle", "energy_eV": -1.7, "lengths_Å": {"Ga145–N109": 1.89, "N109–H110": 1.58, "Ga145–Cl147": 2.64, "H110–Cl147": 2.86, "H110–N100": 1.13}, "angles_deg": {"H110–N109–Ga145": 120, "Cl147–Ga145–N109": 85}, "stiff_vibrations_per_cm": [1472, 1521, 1609, 1868, 3351, 3397, 3494], "bonded_neighbours_Å": {"N100": "H101 1.02, H102 1.02, H110 1.13, Ga86 1.98", "N109": "H111 1.02, Ga89 1.88, Ga145 1.89", "H110": "N100 1.13", "Ga145": "N109 1.89, N103 2.35, Cl148 2.17, Cl146 2.23, Cl147 2.64", "Cl147": "Ga145 2.64"}, "bader_charges_e": {"N100": -1.38, "N109": -1.43, "H110": 0.53, "Cl147": -0.74}, "gap_eV": {"r²SCAN+rVV10": 2.58, "HSE06-D3(BJ)": 3.59}, "dipole_e_Å": -0.69, "other_bonds_since_the_reactants": "N103–Ga145 formed"}, {"state": "the path's end", "is": "a minimum", "energy_eV": -2.66, "lengths_Å": {"Ga145–N109": 1.87, "N109–H110": 1.92, "Ga145–Cl147": 4.65, "H110–Cl147": 3.61, "H110–N100": 1.05}, "stiff_vibrations_per_cm": [1378, 1632, 1654, 2930, 3003, 3403, 3481], "bonded_neighbours_Å": {"N100": "H101 1.02, H102 1.04, H110 1.05, Ga86 1.99", "N109": "H111 1.02, Ga145 1.87, Ga89 1.88", "H110": "N100 1.05", "Ga145": "N109 1.87, N103 2.00, Cl148 2.15, Cl146 2.22", "Cl147": "none"}, "bader_charges_e": {"N100": -1.38, "N109": -1.48, "H110": 0.52, "Cl147": -0.76}, "gap_eV": {"r²SCAN+rVV10": 2.48, "HSE06-D3(BJ)": 3.5}, "dipole_e_Å": -0.75, "other_bonds_since_the_reactants": "N103–Ga145 formed"}, {"state": "the surface after the step", "is": "a minimum", "lengths_Å": {"Ga145–N109": 1.85}, "stiff_vibrations_per_cm": [1577, 3401, 3459, 3512], "bonded_neighbours_Å": {"N100": "H101 1.02, H102 1.02, Ga86 1.89", "N109": "H111 1.02, Ga145 1.85, Ga89 1.87", "Ga145": "N109 1.85, N103 2.00, Cl148 2.17, Cl146 2.22"}, "bader_charges_e": {"N100": -1.41, "N109": -1.5}, "gap_eV": {"r²SCAN+rVV10": 2.57, "HSE06-D3(BJ)": 3.58}, "band_edges_from_the_vacuum_eV": {"r²SCAN+rVV10": {"highest_filled": -6.46, "lowest_empty": -3.89}, "HSE06-D3(BJ)": {"highest_filled": -7.12, "lowest_empty": -3.54}}, "dipole_e_Å": -0.44, "other_bonds_since_the_reactants": "N103–Ga145 formed"}, {"state": "the leaving gas", "is": "a molecule of HCl", "lengths_Å": {"H110–Cl147": 1.28}, "stiff_vibrations_per_cm": [2974], "bonded_neighbours_Å": {"H110": "Cl147 1.28", "Cl147": "H110 1.28"}, "bader_charges_e": {"H110": 0.3, "Cl147": -0.3}, "homo_lumo_gap_eV": {"r²SCAN+rVV10": 7.79, "HSE06-D3(BJ)": 8.3}}]}, "structures": {"about": "Positions in Å of the reacting groups and the atoms that hold them, with the vacuum along +z. The slab is periodic in its plane, so two bonded atoms may be printed a cell apart. The minima and saddles are r²SCAN+rVV10's.", "the path's start": "Ga86 0.14 3.05 17.62; Ga89 -2.62 1.49 17.57; N100 0.04 2.76 19.47; H101 0.23 3.59 20.03; H102 0.48 1.97 19.92; N103 -5.19 -0.02 19.48; N109 -2.50 1.21 19.53; H110 -2.04 2.08 19.83; H111 -3.51 1.21 19.79; Ga145 -1.80 -0.05 20.86; Cl146 -2.75 -2.02 20.59; Cl147 0.35 -0.43 20.55; Cl148 -2.22 0.83 22.76", "saddle 1": "Ga86 0.15 3.05 17.54; Ga89 -2.62 1.49 17.62; N100 0.01 2.71 19.45; H101 0.02 3.57 20.00; H102 0.65 2.06 19.90; N103 -5.13 -0.75 19.29; N109 -2.22 1.35 19.50; H110 -1.10 2.13 19.54; H111 -2.93 1.89 19.98; Ga145 -1.72 0.06 20.83; Cl146 -2.44 -2.00 20.66; Cl147 0.50 -0.24 20.63; Cl148 -2.25 0.95 22.72", "saddle 2": "Ga86 0.13 3.02 17.55; Ga89 -2.66 1.53 17.58; N100 -0.01 2.59 19.47; H101 0.10 3.40 20.08; H102 0.52 1.81 19.88; N103 -4.94 -0.27 19.50; N109 -2.45 1.44 19.44; H110 -1.06 2.18 19.58; H111 -3.14 2.10 19.82; Ga145 -2.81 -0.10 20.48; Cl146 -2.87 -2.33 20.47; Cl147 -0.19 -0.41 20.46; Cl148 -3.47 0.55 22.44", "the path's end": "Ga86 0.15 3.02 17.54; Ga89 -2.65 1.52 17.62; N100 0.20 2.51 19.46; H101 0.14 3.33 20.07; H102 1.04 1.99 19.78; N103 -5.22 -0.37 19.47; N109 -2.44 1.26 19.47; H110 -0.64 1.92 19.65; H111 -2.66 2.16 19.90; Ga145 -3.53 0.08 20.42; Cl146 -2.57 -1.92 20.50; Cl147 2.75 0.92 20.36; Cl148 -4.10 0.84 22.35"}, "run_times": ["search for the step's paths with the learned potential PET-MAD and D3(BJ) (148 atoms): 11,437 s on 16 vCPUs (AMD EPYC).", "first guesses at the step's saddles with the learned potential PET-MAD and D3(BJ) (148 atoms): 520 s on 16 vCPUs (AMD EPYC).", "searches for saddles and their ends with a learned potential, and not DFT, 3 runs (148 atoms): 36 to 526 s each on one shared H100.", "turning groups about their bonds, with no energies: 4 s on 4 vCPUs (Intel Xeon).", "relaxations with a learned potential, and not DFT, 2 runs (146 to 148 atoms): 25 to 54 s each on one shared H100.", "checks of the proposed structures with the learned potential PET-MAD and D3(BJ), 2 runs (148 atoms): 24 to 277 s each on 8 vCPUs (AMD EPYC, Intel Xeon).", "r²SCAN+rVV10 relaxation in VASP, with the learned potential PET-MAD choosing the steps, 10 runs (144 to 148 atoms): 522 to 1,610 s each on 32 vCPUs (AMD EPYC, Intel Xeon).", "r²SCAN+rVV10 single point in VASP, after a rough start in RPBE, 16 runs (144 to 148 atoms): 313 to 649 s each on 32 vCPUs (AMD EPYC, Intel Xeon).", "r²SCAN+rVV10 relaxation of a molecule in VASP, with the learned potential PET-MAD choosing the steps, 2 runs (2 to 4 atoms): 53 to 239 s each on 8 vCPUs (AMD EPYC, Intel Xeon).", "r²SCAN+rVV10 single point of a molecule in VASP, after a rough start in RPBE, 2 runs (2 to 4 atoms): 113 to 196 s each on 8 vCPUs (AMD EPYC, Intel Xeon).", "r²SCAN+rVV10 search for saddles and their ends in VASP, with the learned potential PET-MAD choosing the steps (148 atoms): 15,989 s on 32 vCPUs (AMD EPYC).", "search for the lowest product with the learned potential PET-MAD and D3(BJ) (148 atoms): 672 s on 16 vCPUs (AMD EPYC).", "relaxations with the learned potential PET-MAD and D3(BJ) (146 atoms): 108 s on 16 vCPUs (AMD EPYC).", "rev-vdW-DF2 single point in VASP, after a rough start in RPBE, 7 runs (144 to 148 atoms): 367 to 540 s each on 16 vCPUs (AMD EPYC, Intel Xeon).", "RPBE single point in VASP, after a rough start in RPBE, 7 runs (144 to 148 atoms): 318 to 445 s each on 16 vCPUs (AMD EPYC, Intel Xeon).", "HSE06-D3(BJ) single point in VASP, after a rough start in RPBE, 7 runs (144 to 148 atoms): 626 to 884 s each on 32 vCPUs (AMD EPYC, Intel Xeon).", "rev-vdW-DF2 single point of a molecule in VASP, after a rough start in RPBE, 2 runs (2 to 4 atoms): 39 to 91 s each on 8 vCPUs (AMD EPYC).", "RPBE single point of a molecule in VASP, after a rough start in RPBE, 2 runs (2 to 4 atoms): 18 to 43 s each on 8 vCPUs (AMD EPYC).", "HSE06-D3(BJ) single point of a molecule in VASP, after a rough start in RPBE, 2 runs (2 to 4 atoms): 27 to 60 s each on 8 vCPUs (AMD EPYC).", "r²SCAN+rVV10 force constants by finite differences in VASP, 6 runs (144 to 148 atoms): 5,758 to 13,138 s each on 32 vCPUs (AMD EPYC, Intel Xeon).", "r²SCAN+rVV10 force constants by finite differences in VASP, 2 runs (2 to 4 atoms): 308 to 1,591 s each on 8 vCPUs (AMD EPYC)."]}